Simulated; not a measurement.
{"material": "amorphous Zr₀.₈La₀.₂O₁.₃₈N₀.₃₅ on GaN", "family": "amorphous insulators on GaN and silicon carbide", "design": {"channel": "GaN", "host": "Zr", "guest": "La", "share": 0.2, "nitrogen": 0.2}, "what": "one cell of amorphous Zr₀.₈La₀.₂O₁.₃₈N₀.₃₅", "formula": "La7Zr29N13O49", "method": "Quenched from the melt with the learned potential PET-MAD, which also gave the vibrations, and relaxed with its cell in r²SCAN (our DFT code). The gap with vibrations is from one snapshot, so its difference from the gap at rest is noisy. A gap is at Γ. It passes over one filled level for every 20 anions, and up to as many empty ones that are spread over fewer than ten atoms. The optical permittivity is from r²SCAN in VASP.", "check_against_measurements": {"summary": "Barriers for holes were compared with 18 photoemission values from three groups, mostly of simple oxides on GaN. A change of insulator within one group's values was 0.63 eV off, against 1.03 eV for predicting no change, but among the metal oxides alone it was hardly better than predicting no change. Barriers for electrons failed the same check (1.6 eV off, no better than no change), and oxynitrides, the interface's own dipole and the other properties are unchecked.", "properties": {"barrier for holes": {"bar": "missed, with an error in a change of 0.63 eV, where 0.5 was allowed and predicting no change gives 1.03", "least_change_taken_as_resolved": "0.65 eV"}}, "failed": {"barrier for electrons": "an error in a change of 1.63 eV, against a bar of 0.50 and 1.60 for predicting no change"}}, "known_limit": "Against 12 measured cases on GaN and SiC, ten of this method's conduction edges were within about 0.8 eV, as often high as low. MgO's was about 3 eV too low, and that of an oxide of Al and Ti 1.5 eV too high. So a change in the barrier for electrons between insulators was no better than predicting none.", "caveats": ["By our own rule, a cell is partly crystallised if its cations' strongest Bragg peak is over half a perfect crystal's. Glassy ones have 0.15 to 0.4 of it, and some lie between.", "The hybrid's gaps of these glasses can miss those of real films by about 2 eV either way. Silica's is 9.9 eV against a measured 8.9 (Afanas'ev and Stesmans, 2000), and MgO's barriers on GaN are 2.3 eV for holes and 0.1 for electrons, against a measured 1.2 and 2.8 (Supardan and colleagues, 2019)."], "quench_ps": 13.8, "partly_crystallised": false, "density_g_cm3": 5.497, "optical_permittivity_zz": 4.863, "gap_ev": {"r2scan": 3.096, "hse06": 3.928, "dielectric_dependent_pbe0": 4.319, "dielectric_dependent_pbe0_with_vibrations": 4.202}, "cations": {"La": {"anions_around": 6.857, "median_bond_angstrom": 2.512}, "Zr": {"anions_around": 6.207, "median_bond_angstrom": 2.149}}, "largest_force_left_ev_angstrom": 0.055, "structure_from_learned_potential": {"lattice_angstrom": [[11.128, 0.0, 0.0], [0.0, 11.128, 0.0], [0.0, 0.0, 11.128]], "sites_fractional": [["O", 0.0198, 0.1279, 0.0495], ["Zr", 0.0925, 0.6926, 0.8919], ["La", 0.0502, 0.3604, 0.0316], ["N", 0.234, 0.0331, 0.5679], ["Zr", 0.8391, 0.7199, 0.4123], ["Zr", 0.6399, 0.9925, 0.6192], ["O", 0.1462, 0.2845, 0.3425], ["O", 0.0929, 0.4935, 0.6238], ["Zr", 0.6764, 0.2387, 0.7444], ["O", 0.8853, 0.3348, 0.4285], ["O", 0.451, 0.814, 0.3327], ["O", 0.9176, 0.6899, 0.7929], ["N", 0.2314, 0.7372, 0.206], ["N", 0.5543, 0.0993, 0.7375], ["Zr", 0.8142, 0.3811, 0.2523], ["Zr", 0.6831, 0.413, 0.9652], ["O", 0.7542, 0.8855, 0.358], ["O", 0.1371, 0.7254, 0.7119], ["O", 0.2466, 0.0608, 0.3388], ["La", 0.3706, 0.5366, 0.9717], ["O", 0.0075, 0.6652, 0.0476], ["Zr", 0.0906, 0.6809, 0.5423], ["N", 0.9749, 0.8234, 0.5154], ["O", 0.7997, 0.5104, 0.8819], ["O", 0.5605, 0.174, 0.0636], ["O", 0.5736, 0.3707, 0.8179], ["O", 0.4752, 0.9196, 0.0998], ["O", 0.802, 0.8694, 0.9291], ["O", 0.3186, 0.2619, 0.6711], ["Zr", 0.2529, 0.207, 0.4829], ["N", 0.2358, 0.009, 0.0816], ["Zr", 0.7346, 0.1548, 0.0828], ["O", 0.2926, 0.0043, 0.8276], ["Zr", 0.3818, 0.9575, 0.4374], ["N", 0.847, 0.3473, 0.6771], ["O", 0.3351, 0.3709, 0.4526], ["O", 0.6502, 0.5535, 0.6259], ["Zr", 0.1814, 0.3735, 0.739], ["La", 0.6889, 0.7056, 0.8759], ["O", 0.7135, 0.8275, 0.6599], ["Zr", 0.9418, 0.187, 0.6365], ["Zr", 0.923, 0.5177, 0.7304], ["Zr", 0.3029, 0.3817, 0.2619], ["O", 0.4233, 0.5401, 0.2624], ["Zr", 0.3776, 0.0912, 0.6928], ["Zr", 0.0496, 0.4174, 0.4441], ["O", 0.6332, 0.4035, 0.3768], ["Zr", 0.3076, 0.8407, 0.078], ["O", 0.5678, 0.5591, 0.9721], ["O", 0.4138, 0.6339, 0.5326], ["Zr", 0.0984, 0.9499, 0.4525], ["Zr", 0.7566, 0.4459, 0.5201], ["O", 0.4493, 0.2645, 0.2692], ["N", 0.9032, 0.5782, 0.5416], ["O", 0.741, 0.2311, 0.9133], ["N", 0.7424, 0.2013, 0.2677], ["Zr", 0.598, 0.8778, 0.2335], ["Zr", 0.4152, 0.1189, 0.15], ["O", 0.0249, 0.0822, 0.7595], ["Zr", 0.5691, 0.7181, 0.5846], ["N", 0.1556, 0.5683, 0.3887], ["O", 0.95, 0.7292, 0.2711], ["Zr", 0.5805, 0.2216, 0.3949], ["O", 0.644, 0.7196, 0.1662], ["La", 0.4592, 0.439, 0.6259], ["O", 0.6871, 0.0849, 0.4703], ["Zr", 0.1355, 0.0629, 0.9106], ["La", 0.9122, 0.8952, 0.7419], ["O", 0.508, 0.7075, 0.7619], ["La", 0.9252, 0.8664, 0.0949], ["Zr", 0.8264, 0.0526, 0.3489], ["Zr", 0.3174, 0.6796, 0.3652], ["O", 0.6449, 0.6912, 0.418], ["O", 0.0589, 0.8848, 0.9143], ["N", 0.227, 0.8093, 0.4691], ["O", 0.9511, 0.0822, 0.4901], ["Zr", 0.6067, 0.5726, 0.2703], ["O", 0.7945, 0.0858, 0.6909], ["N", 0.4765, 0.9014, 0.587], ["Zr", 0.1398, 0.1186, 0.1943], ["N", 0.2643, 0.2456, 0.1348], ["N", 0.2738, 0.7243, 0.9337], ["O", 0.0021, 0.003, 0.28], ["O", 0.4345, 0.1384, 0.4984], ["La", 0.3261, 0.8019, 0.7259], ["O", 0.2074, 0.4863, 0.1237], ["O", 0.5065, 0.0414, 0.3002], ["O", 0.992, 0.4439, 0.2399], ["O", 0.1506, 0.2545, 0.8723], ["O", 0.7531, 0.9881, 0.1556], ["O", 0.6214, 0.3023, 0.5706], ["O", 0.0699, 0.4937, 0.856], ["Zr", 0.088, 0.616, 0.2115], ["O", 0.8443, 0.3215, 0.081], ["O", 0.1015, 0.2771, 0.5784], ["O", 0.7904, 0.5485, 0.3364], ["O", 0.6705, 0.4515, 0.1497], ["O", 0.3152, 0.4821, 0.7791]]}, "structure_after_r2scan": {"lattice_angstrom": [[10.928, -0.164, -0.156], [-0.164, 11.172, 0.05], [-0.156, 0.05, 11.348]], "sites_fractional": [["O", 0.0101, 0.1207, 0.0452], ["Zr", 0.0906, 0.686, 0.8884], ["La", 0.0369, 0.3642, 0.0228], ["N", 0.2294, 0.0371, 0.5649], ["Zr", 0.845, 0.7218, 0.4024], ["Zr", 0.642, 0.0017, 0.6238], ["O", 0.1404, 0.2895, 0.3465], ["O", 0.1003, 0.5001, 0.6266], ["Zr", 0.6912, 0.2477, 0.7428], ["O", 0.8771, 0.347, 0.4274], ["O", 0.476, 0.8065, 0.3713], ["O", 0.9244, 0.6851, 0.7861], ["N", 0.2362, 0.7362, 0.2014], ["N", 0.5577, 0.111, 0.7318], ["Zr", 0.8101, 0.3798, 0.2502], ["Zr", 0.6855, 0.4092, 0.9665], ["O", 0.7393, 0.8792, 0.372], ["O", 0.1434, 0.7376, 0.7106], ["O", 0.2414, 0.0679, 0.3381], ["La", 0.3699, 0.5378, 0.9892], ["O", 0.0091, 0.6681, 0.0438], ["Zr", 0.0978, 0.6848, 0.5424], ["N", 0.976, 0.8203, 0.512], ["O", 0.8184, 0.4958, 0.894], ["O", 0.5444, 0.1702, 0.0692], ["O", 0.5853, 0.3748, 0.8111], ["O", 0.4585, 0.9102, 0.1092], ["O", 0.8017, 0.854, 0.9161], ["O", 0.3212, 0.2681, 0.673], ["Zr", 0.2545, 0.2155, 0.4814], ["N", 0.2301, 0.0188, 0.0896], ["Zr", 0.7214, 0.1511, 0.0862], ["O", 0.2976, 0.0114, 0.833], ["Zr", 0.3767, 0.9615, 0.4413], ["N", 0.8728, 0.3312, 0.6891], ["O", 0.3435, 0.3734, 0.455], ["O", 0.7271, 0.5442, 0.6659], ["Zr", 0.182, 0.3756, 0.7434], ["La", 0.6965, 0.683, 0.8394], ["O", 0.7091, 0.8306, 0.6498], ["Zr", 0.9553, 0.1767, 0.6404], ["Zr", 0.9133, 0.5106, 0.7216], ["Zr", 0.2925, 0.3844, 0.2642], ["O", 0.4175, 0.5404, 0.254], ["Zr", 0.3761, 0.0983, 0.694], ["Zr", 0.0468, 0.4243, 0.4546], ["O", 0.6346, 0.4019, 0.3664], ["Zr", 0.2889, 0.8446, 0.0712], ["O", 0.5739, 0.5602, 0.9613], ["O", 0.4121, 0.6238, 0.5196], ["Zr", 0.0959, 0.9543, 0.4474], ["Zr", 0.7536, 0.4687, 0.5036], ["O", 0.4388, 0.2631, 0.2777], ["N", 0.9209, 0.5753, 0.5203], ["O", 0.729, 0.2243, 0.9169], ["N", 0.7358, 0.1966, 0.2692], ["Zr", 0.5899, 0.8814, 0.2366], ["Zr", 0.3994, 0.1212, 0.1614], ["O", 0.0364, 0.0694, 0.7599], ["Zr", 0.5549, 0.7416, 0.5557], ["N", 0.1575, 0.5692, 0.3857], ["O", 0.9523, 0.7388, 0.2629], ["Zr", 0.5771, 0.2268, 0.4015], ["O", 0.6385, 0.7217, 0.187], ["La", 0.4662, 0.4518, 0.6423], ["O", 0.6859, 0.0917, 0.4752], ["Zr", 0.138, 0.067, 0.9155], ["La", 0.9177, 0.8883, 0.7354], ["O", 0.5105, 0.685, 0.7213], ["La", 0.9167, 0.866, 0.0817], ["Zr", 0.8179, 0.0502, 0.3523], ["Zr", 0.3172, 0.6797, 0.3621], ["O", 0.6596, 0.6384, 0.4473], ["O", 0.0702, 0.882, 0.9219], ["N", 0.2288, 0.8152, 0.4571], ["O", 0.947, 0.0782, 0.4913], ["Zr", 0.6047, 0.5637, 0.265], ["O", 0.8008, 0.0825, 0.6963], ["N", 0.4704, 0.9091, 0.5943], ["Zr", 0.1255, 0.124, 0.194], ["N", 0.252, 0.2536, 0.1378], ["N", 0.2789, 0.719, 0.9318], ["O", 0.992, 0.009, 0.2825], ["O", 0.4343, 0.1418, 0.5018], ["La", 0.3363, 0.8056, 0.744], ["O", 0.1986, 0.4886, 0.1223], ["O", 0.4968, 0.037, 0.3044], ["O", 0.987, 0.4449, 0.2263], ["O", 0.1461, 0.2559, 0.873], ["O", 0.7426, 0.9825, 0.1602], ["O", 0.6274, 0.3203, 0.5698], ["O", 0.0742, 0.4963, 0.8542], ["Zr", 0.08, 0.6149, 0.2077], ["O", 0.8334, 0.3141, 0.0841], ["O", 0.1056, 0.2821, 0.5775], ["O", 0.7964, 0.5534, 0.315], ["O", 0.6595, 0.4462, 0.1455], ["O", 0.3235, 0.4754, 0.7948]]}, "run_times": ["r²SCAN and HSE06 on the channel's crystal in our DFT code (4 atoms): 11 s on 16 vCPUs (Intel Xeon).", "melt, quench and vibrations of the glass with PET-MAD, 6 runs (98 atoms): 1,584 to 4,867 s each on 4 vCPUs (AMD EPYC).", "r²SCAN relaxation of the glass in our DFT code, 6 runs (98 atoms): 214 to 566 s each on 16 vCPUs (Intel Xeon).", "levels of the glass in our DFT code, once with HSE06 and twice with dielectric-dependent PBE0, 6 runs (98 atoms): 334 to 629 s each on 16 vCPUs (Intel Xeon).", "melt and quench of the insulator on the channel with PET-MAD, 10 runs (285 atoms): 766 to 1,573 s each on 16 vCPUs (AMD EPYC, Intel Xeon).", "r²SCAN relaxation of the stack in our DFT code, 10 runs (375 atoms): 398 to 1,068 s each on 16 vCPUs (Intel Xeon)."]}